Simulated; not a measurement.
{"fragment": "CH3O", "formula": "CH3O", "covered_by": "(Cp)*, 4 in the cell, or 2.3 a nm²", "abbreviations": {"Cp": "cyclopentadienyl, C5H5"}, "face": "Mo(110)", "about": "Part of a network of reactions for the thermal atomic layer deposition of Mo on itself. The slab was cut from the crystal at rev-vdW-DF2's lattice (a = 3.149 Å), and is 6.7 Å thick, with its lowest 50% of atoms held. In rev-vdW-DF2's tests of this slab with Cl, CO and an adatom, a finer k-mesh than the energies' moved an energy of adsorption by up to 0.03 eV (1.5%), a wider cell (where the site was the same) by 0.02 eV (0.8%), and more held layers by 0.02 eV (0.9%), where the percentages are of those energies' mean size. ", "method": "Plane-wave PAW DFT in our DFT code. rev-vdW-DF2 made the structures and vibrations, from starts that learned potentials proposed, and r²SCAN+rVV10, optB88-vdW and RPBE are single points on those structures. optB88-vdW is close kin to rev-vdW-DF2, so their agreement shows little. RPBE has no dispersion, so it binds large fragments too weakly, to the slab and to each other. A star marks what is adsorbed. Energies are electronic, with no zero-point energy unless they say so. PET-MAD ran with D3 dispersion. The slab is Mo100, with its lowest 50 atoms held, in a cell of 1.75 nm² by 22.5 Å, with a dipole correction. Its k-mesh is 2×2 shifted for structures and 3×3 for energies, which are extrapolated from a Gaussian smearing of 0.2 eV. Each energy had a search for lower electronic states. rev-vdW-DF2's also tested for a magnet, and the other methods have spin only where it found one. In a bond or a structure the slab's atoms are marked (s) and the layer's (l), and z is from the slab's highest atom under the layer alone. Atoms count as bonded within 1.22 times the sum of their covalent radii plus 0.1 Å, and hollows of different stacking aren't told apart. Wavenumbers are with the slab held still, so by the reduced mass the stretch of a bond to one of its atoms is too low, by up to about half where that atom is much the lighter. The layer is held still too, so the stretch of a heavy atom's bond to one of its light atoms can be several times too low. The layer's copies are spectators, and whatever the equation names is added to them. Every structure has that same count, which stay whole on the slab but are arranged anew, and its energy is taken against the layer alone, as its own search arranged it, which needn't be the lowest way. What is added can squeeze the spectators into the rest of a small cell, which can cost more than on a wide face at this coverage. Only a metal atom that is added, bare or in a complex, may bond to spectators, and not if one of its ligands is their like. Any other bond to one counts as another species, and so as another step. Whether such a layer would form, or last at a process's temperature, isn't tested here.", "the_layer_alone_in_rev-vdW-DF2": {"copies_by_their_bonds": {"C to 1 Mo; C to 2 Mo (×4)": 4}}, "known_errors": ["Against 9 binding energies of H, O and small molecules on Ru, Rh and Ir, derived from measurements, the mean absolute error was 0.33 eV (29% of the mean size) in rev-vdW-DF2, 0.49 (43%) in r²SCAN+rVV10, 0.33 (29%) in optB88-vdW and 0.29 (25%) in RPBE. In rev-vdW-DF2, all of them were too strong. RPBE's error is mostly that of NH₃ and two alkanes, which it binds too weakly or not at all. In rev-vdW-DF2, 7 differences between them of over 0.2 eV (0.61 on average) were 25% off, and 100% had the right sign. So rev-vdW-DF2 missed our pass mark (0.2 eV and 25%, with differences under 50% off and 85% right in sign). Trends between faces are barely tested. No measured case had a halogen, a precursor or a large ligand, or was on Mo or a compound.", "That check is of clean faces. Among spectators only two values were checked, water's binding among O on Ru and CO's barrier to burning among O on Rh (with 0.44 of a layer, against the measured 0.5), and the mean absolute error was 0.18 eV (20% of the mean size) in rev-vdW-DF2, 0.33 (37%) in r²SCAN+rVV10, 0.18 (21%) in optB88-vdW and 0.27 (30%) in RPBE. These are too few for a pass.", "A lower arrangement may exist. A fragment that is no step's reactant has seldom had such a start.", "Of 161 random states and tops on covered faces, a search twice as long from another seed found one lower by over 0.1 eV for 29 (18%), by 1.12 eV at most, and only a higher one for 25. It found one for 1 of the 2 that had none.", "In 14 random cases with no spin in the narrower cells, VASP's r²SCAN+rVV10 gave the saddles' heights over their two ends within 0.008 eV of this program's on average (1.0% of their mean size), and 0.04 eV at worst."], "search": "The learned potential PET-MAD relaxed 73 starts, and then 32 changes to the lowest. Some were set aside, as it broke up (2 starts). Another learned potential relaxed the lowest again. DFT relaxed 4 of the proposed structures.", "reaction": "CH4(g) + H2O(g) → CH3O* + 1.5 H2(g)", "its_energy_eV": {"covered": {"rev-vdW-DF2": -0.4, "r²SCAN+rVV10": -0.39, "optB88-vdW": -0.52, "RPBE": 0.68, "range": "1.20 eV, 241% of their mean size (0.13 eV without RPBE)", "signs": "differ, but only by RPBE's"}, "clean": {"rev-vdW-DF2": -0.54, "r²SCAN+rVV10": -0.57, "optB88-vdW": -0.63, "RPBE": 0.31}}, "rise_from_the_clean_face_eV": {"rev-vdW-DF2": 0.14, "r²SCAN+rVV10": 0.18, "optB88-vdW": 0.11, "RPBE": 0.38, "range": "0.27 eV, 133% of their mean size (0.07 eV without RPBE)", "signs": "agree"}, "in_rev-vdW-DF2": {"bonded": "O to 3 Mo", "bonded_on_the_clean_face": "O to 3 Mo", "bonds_to_the_slab_Å": {"O5–Mo(s)": [2.14, 2.23, 2.25]}, "own_bonds_Å": {"C1–H2": 1.1, "C1–H3": 1.1, "C1–H4": 1.1, "C1–O5": 1.43}, "bader_charge_e": -0.65, "bader_charges_e": {"C1": 0.48, "H2": 0.01, "H3": 0.01, "H4": 0.02, "O5": -1.16}, "work_function_eV": {"the_layer_alone": 3.47, "with_it": 3.42}, "wavenumbers_cm-1": "109 127 137 278 288 338 985 1123 1124 1398 1424 1429 2907 2977 2990", "to_the_nearest_spectators_Å": ["H4–H(l) 2.22", "H3–H(l) 2.40", "H2–H(l) 3.09"], "structure_Å": "C1 0.00 0.00 2.77; H2 -0.10 -1.05 3.08; H3 -0.84 0.59 3.18; H4 0.95 0.41 3.15; O5 -0.03 0.07 1.34; Mo(s) -1.52 -0.73 -0.11; Mo(s) 0.21 1.78 -0.09; Mo(s) 1.28 -0.83 -0.09; H(l) 3.04 1.01 2.69; H(l) -3.08 1.09 2.49; H(l) -2.81 -2.49 2.68"}, "notes": ["Some of the clean face's values are from a cell of another width."], "run_times": ["a search for a fragment's layers with the learned potential PET-MAD (190 atoms): 2,971 s on 16 vCPUs (AMD EPYC).", "anneals by molecular dynamics, and relaxations with a learned potential, and not DFT (140 atoms): 164 s on one shared H100.", "relaxations with a learned potential, and not DFT, 2 runs (140 to 145 atoms): 1 to 2 s each on one shared H100.", "rev-vdW-DF2 relaxation of a slab in our DFT code, 8 runs (140 to 145 atoms): 162 to 494 s each on 16 vCPUs (AMD EPYC).", "rev-vdW-DF2 single point on a slab in our DFT code, with a search for lower electronic states, 4 runs (140 to 145 atoms): 57 to 1,694 s each on 16 vCPUs (AMD EPYC, Intel Xeon).", "a search for a fragment's poses with the learned potential PET-MAD (105 atoms): 415 s on 16 vCPUs (Intel Xeon).", "a search for a fragment's poses among spectators with the learned potential PET-MAD (145 atoms): 543 s on 16 vCPUs (AMD EPYC).", "r²SCAN+rVV10 single point on a slab in our DFT code, with a search for lower electronic states, 2 runs (140 to 145 atoms): 674 to 1,077 s each on 16 vCPUs (Intel Xeon).", "optB88-vdW single point on a slab in our DFT code, with a search for lower electronic states, 2 runs (140 to 145 atoms): 139 to 199 s each on 16 vCPUs (AMD EPYC, Intel Xeon).", "RPBE single point on a slab in our DFT code, with a search for lower electronic states, 2 runs (140 to 145 atoms): 93 to 137 s each on 16 vCPUs (AMD EPYC, Intel Xeon).", "rev-vdW-DF2 force constants of an adsorbate by finite differences in our DFT code (145 atoms): 4,393 s on 16 vCPUs (Intel Xeon)."]}